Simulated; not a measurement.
{"formula": "ScMn3Pt4", "space_group": "Pmma", "property": "orbital make-up of the electronic states", "method": {"name": "r²SCAN, with Löwdin's projections of the states", "program": "our DFT code", "known_error": "In our tests on 61 crystals, our DFT code and VASP agreed within 0.05 eV on a centre and 1 point on a share nine times in ten, but another choice of orbitals often changes a share by 10 to 60% of itself, and typically moves a centre by 0.1 eV, or by 0.3 for an early metal's d and 0.7 for a metal's p."}, "notes": ["Our DFT code projects the states on free atoms' orbitals, made orthogonal by Löwdin's method, and our own script averages over energy, so counts and shares are approximate.", "A shell's centre is the mean energy of the middle 80% of its filled states, over all its element's atoms, and its marks are the means around their 10% and 90% points. Its count includes its share of the bonds, so a formally empty shell has one too.", "Energies are from the Fermi level, and states are counted down to −12 eV, or −17 for Sc 3d. A shell may have gaps between its marks, so its centre is a mean and needn't be a level. Weight in a distant band can pull a mark far out, and the centre too.", "Densities of states are of both spins, and are converged to about 5%, except beside narrow peaks and in dips. Those at the Fermi level are averaged over about 0.1 eV, so beside a steep edge they take in its tail.", "The rest of the states lies in shells that aren't named, such as most elements' outer s, or in no orbital, as between the atoms. Most metals' empty p shells aren't projected on, so their neighbours' counts and shares take in part of that weight.", "The d shell of Sc is wide enough to take in part of the neighbours' states, so its weight in the filled states and at the Fermi level can be too high.", "These states are calculated without spin–orbit coupling, which would split Pt 5d.", "The remaining notes are on the crystal's structure and ground state.", "r²SCAN can give a metal moments that are too large, or that the real one lacks, and can choose the wrong order.", "r²SCAN's large moments on Mn made several metals' volumes over 5% too large in our tests."], "caution": "The crystal's structure or ground state is in some doubt; see the notes after the results.", "values": {"filled_shells": {"Sc 3d": {"electrons_per_atom": 1.9, "centre_eV": -3.05, "lower_mark_eV": -5.6, "upper_mark_eV": -0.4}, "Mn 3d": {"electrons_per_atom": 5.5, "centre_eV": -3.29, "lower_mark_eV": -5.2, "upper_mark_eV": -1.5}, "Pt 5d": {"electrons_per_atom": 9.1, "centre_eV": -3.59, "lower_mark_eV": -5.4, "upper_mark_eV": -1.6}}, "states_at_the_fermi_level_per_eV_per_atom": 0.39, "mean_states_per_eV_per_atom_in_ranges_from_the_fermi_level": {"−1.5 to 0 eV": 0.56, "−0.3 to 0 eV": 0.4, "0 to 0.3 eV": 0.33, "0 to 1.5 eV": 0.53}, "shares_at_the_fermi_level_percent": {"Mn 3d": 23, "Pt 5d": 22, "Sc 3d": 16, "the rest": 39}, "states_at_the_fermi_level_per_eV_per_atom_of_its_element": {"Sc 3d": 0.5, "Mn 3d": 0.23, "Pt 5d": 0.17}}, "structure": {"cell": {"a": 9.154, "b": 5.774, "c": 4.695}, "sites": [["Sc", "2a", 0, 0, 0], ["Mn", "2b", 0, 0.5, 0], ["Mn", "2e", 0.25, 0, 0.4112], ["Mn", "2f", 0.25, 0.5, 0.3888], ["Pt", "4h", 0, 0.2566, 0.5], ["Pt", "4k", 0.25, 0.257, 0.8888]], "relaxed_in": "r²SCAN", "starting_structure": "a calculated one from the Alexandria database"}, "ground_state": {"method": "r²SCAN", "program": "our DFT code", "energy_above_hull_meV_per_atom": 40, "magnetic_order": "antiferromagnetic"}, "notes_on_the_results": {"notes": ["Within 1.5 eV of the Fermi level the density of states, per eV and atom and averaged over about 0.1 eV, is highest (1.15) at the upper end of that range. Within 1.5 eV of the Fermi level it is lowest (0.24) at +0.40 eV.", "The remaining notes are on the crystal's structure and ground state.", "In its magnetic order, a distortion shifts atoms by up to 0.03 Å, which is averaged out in the structure that is given."]}, "run_times": {"this_property": ["Our DFT code, r²SCAN single point with density of states (32 atoms, 100 k-points, 567-point k-mesh for the density of states, spin-polarised): 9.6 min on 16 vCPUs (Intel Xeon)."]}}